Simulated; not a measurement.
{"formula": "EuCu4Al8", "space_group": "I4/mmm", "property": "electric field gradients and quadrupole couplings", "method": {"name": "r²SCAN", "program": "dft", "known_error": "In our tests on 74 crystals, none a known magnet or with a U, 83 quadrupole couplings lay typically 10% from the measured ones, but small ones can be far off, and in four salts with nearly degenerate d orbitals Fe's Mössbauer splittings were mostly 1.6 to 3 times too large."}, "notes": ["The gradients are for atoms at rest. Vzz is the tensor's principal value of largest size. A coupling is the size of eQVzz/h, for the isotope's tabulated quadrupole moment Q (Stone, IAEA, INDC(NDS)-0833, 2021). A site's number counts its element's sites in the structure's order.", "Spin–orbit coupling is left out, which can move the gradients at and beside Eu. In our tests it moved some heavy elements' by next to nothing, and Bi's in Bi₂Se₃ by over half.", "We haven't compared a gradient at Eu with measurement, so the known error doesn't cover it.", "The gradients are those of the magnetic state, whose order, uneven filling of the orbitals or slight distortion can give a site a gradient or an asymmetry that the structure's symmetry forbids. Where it makes a site's atoms differ, the largest is given. An NQR line leaves out the hyperfine field of that order, which would split it.", "The remaining notes are on the crystal's structure and ground state.", "r²SCAN puts Eu's filled 4f levels too high, which narrows the gap of a compound of divalent Eu or closes it, and its volume can be 5% too small. It also binds trivalent Eu too weakly, by about 0.6 eV for each Eu atom beyond its usual error, in our test against measurement.", "r²SCAN can choose the wrong magnetic order in a metal."], "caution": "Some of these results are doubtful; see the notes after them.", "values": {"sites": {"Eu": {"Vzz_1e21_V_per_m2": 1.77, "asymmetry": 0.0, "isotope": "151Eu", "quadrupole_coupling_size_MHz": 38.6, "highest_NQR_line_MHz": 11.6}, "Cu": {"Vzz_1e21_V_per_m2": -2.31, "asymmetry": 0.75, "Vzz_axis": "at 28° to its shortest bond (to Cu)", "isotope": "63Cu", "quadrupole_coupling_size_MHz": 12.3, "highest_NQR_line_MHz": 6.69}, "Al1": {"Vzz_1e21_V_per_m2": 1.44, "asymmetry": 0.49, "isotope": "27Al", "quadrupole_coupling_size_MHz": 5.1, "highest_NQR_line_MHz": 1.47}, "Al2": {"Vzz_1e21_V_per_m2": 1.5, "asymmetry": 0.04, "isotope": "27Al", "quadrupole_coupling_size_MHz": 5.31, "highest_NQR_line_MHz": 1.59}}}, "structure": {"cell": {"a": 8.793, "c": 5.109}, "sites": [["Eu", "2a", 0, 0, 0], ["Cu", "8f", 0.25, 0.25, 0.25], ["Al", "8i", 0.3482, 0, 0], ["Al", "8j", 0.2788, 0.5, 0]], "relaxed_in": "r²SCAN", "starting_structure": "a calculated one from the Materials Project"}, "ground_state": {"method": "r²SCAN", "program": "dft", "energy_above_hull_meV_per_atom": 0, "magnetic_order": "antiferromagnetic"}, "notes_on_the_results": {"notes": ["At Cu, a coarser mesh of k-points changes the gradient by 7%.", "By Löwdin's projections, Cu's d orbitals hold 9.70 electrons, and dxy + dx²−y² − (dxz + dyz)/2 − dz² is −0.04, with z along the axis of Vzz. These counts move charge from anions to cations, so they compare only between sites with like neighbours, and to about 0.03 electron. A positive imbalance makes Vzz more positive, but uneven p orbitals, which aren't counted, often outweigh it.", "At Eu, Al1 and Al2, a coarser mesh of k-points may change the gradient by up to a quarter, or by 0.04 × 10²¹ V/m² where it is small."]}, "run_times": {"this_property": ["r²SCAN single point with electric field gradients, 2 runs (26 atoms, spin-polarised): 29 s (128 k-points) and 31 s (250 k-points) on 16 vCPUs (AMD EPYC).", "r²SCAN single point (26 atoms, 250 k-points, spin-polarised): 43 s on 16 vCPUs (AMD EPYC).", "Together these used 27 vCPU-minutes."]}}